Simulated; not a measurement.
{"what": "One Ar atom of 50 eV hits bare Mo(110), along the normal, as an ion from a plasma would", "aimed_at": "a point 0.1 Å from the highest Mo atom", "series": "Other records change one of the energy, the projectile, the angle, the aim and the surface.", "method": "Born–Oppenheimer dynamics on r²SCAN forces from plane-wave PAW DFT in VASP, at a cutoff of 400 eV, with the PAW files Mo_sv_GW and Ar_GW, the Γ point, Gaussian smearing of 0.2 eV and no dipole correction. Our script moved the atoms by velocity Verlet, with a varying time step. The slab was relaxed in r²SCAN, to forces of 0.03 eV/Å, and starts at rest, with no thermal or zero-point motion. The Ar arrives as a neutral atom with 50 eV far from the surface, and stands for an ion that has been neutralised on its way in. The atoms at the slab's back are on weak springs, with friction and a mass of at least 16 daltons, so that they take up the shock as a deep solid would. Atoms over 5.4 Å to the side of the first contact have a weaker friction, which takes up what would have spread sideways, unless the projectile has touched them or they're off their sites. Spin-polarised states are tried as atoms come loose, but only for H and for those with two or more unpaired electrons when free, and not always for fast ones, which can be taken out from 1 Å beyond a bond's length. If a trial's state is lower, and the atom or group that gains the moment is loose, that gets the difference back as motion, having been pulled back by too high a state. Otherwise the difference is lost. Whatever comes clear of the slab is taken out of the cell, and its energy is corrected for the rest of its way by calculating it and the slab apart. The run ends 60 fs after the last atom had 1 eV or was on its way out, or at a limit of time or steps. It goes on for up to 510 fs after the hardest collision while a halogen, or a projectile heavier than He, is driven in and most of the energy is potential, since it may then rebound. If a bond has changed, an atom other than H is over 2 Å from its place, or the slab has gained or lost an atom, it's then relaxed with its back held, which is a sudden quench.", "surface": "The slab was cut from the bulk crystal, with 5 atomic layers. The lowest 2 are held at the bulk's places. For this impact it was repeated sideways, to 2.17 times the area. The cell is Mo₁₃₀, over 182 Å², and 8.8 Å thick. Here only 26 atoms count as its back, and the rest are free.", "known_errors": "This is one trajectory, and no yield or mean. The first collision changes smoothly with the aim and the energy, but what leaves and what damage stays can change wholly with a shift of a few tenths of an Å, as a real surface's vibrations would bring. The surface is undamaged, where one under a plasma is soon disordered. The electrons stay in their ground state, so an ion's neutralisation energy and any heating of the electrons are left out. The usual cells' sizes and frictions were tested with the learned potential NEP89 and a ZBL repulsion, on 780 impacts of Ar at 25 to 75 eV on 13 surfaces, against cells of about 800 to 1,500 atoms, which for the amorphous ones were wider but no deeper. The projectile's fate was the same in 97%, and the energy that it kept differed by a mean 0.4% of the impact's. Where either cell lost an atom off its top, both lost as many in about 70%. The counts of broken bonds differed by 28% of their mean. In r²SCAN this method passed our check against measured scattering and trapping of noble gases on Pt and W, which doesn't test damage or sputtering. For Xe of 4 to 14 eV on Pt(111), the 89 of 96 trajectories that left at the measured angles lost a mean 47% of their energy, against 53% measured at 800 K (Rettner, Barker and Bethune, Phys. Rev. Lett. 67, 2183 (1991), read off a later replot). Their mean error was 11% of the loss, and 34% of its larger changes, of which 94% had the right sign. That met the mark that we had set beforehand. Of He atoms of 8, 15 and 25 eV on W(100), in a narrower cell of 64 atoms with the c(2×2) reconstruction, 0 of 32, 4 of 32, 9 of 32 weren't reflected, which a thin slab and a short run overstate, against 1%, 6%, 20% measured (van Gorkum and Kornelsen, Radiat. Eff. 52, 25 (1980)). That met the mark that we had set beforehand.", "depths": "Depths count down from the host's top, which is the highest atom of its own elements in the slab at rest, outside any loose molecule, and are negative above that. Bonds are judged by distance.", "first_atoms_near_the_line_of_flight_in_r²SCAN": [{"atom": "Mo", "depth_Å": 0.0, "off_the_line_by_Å": 0.1, "bonded_to": "10 Mo", "its_shortest_bond_Å": 2.64, "Bader_charge_e": -0.06}, {"atom": "Mo", "depth_Å": 2.12, "off_the_line_by_Å": 1.47, "bonded_to": "14 Mo", "its_shortest_bond_Å": 2.64, "Bader_charge_e": 0.06}, {"atom": "Mo", "depth_Å": 2.12, "off_the_line_by_Å": 1.67, "bonded_to": "14 Mo", "its_shortest_bond_Å": 2.64, "Bader_charge_e": 0.06}, {"atom": "Mo", "depth_Å": 4.37, "off_the_line_by_Å": 0.1, "bonded_to": "14 Mo", "its_shortest_bond_Å": 2.72, "Bader_charge_e": 0.02}], "outcome_in_r²SCAN": "The Ar is reflected, and keeps 11.59 eV (23.2% of its energy). Nothing else leaves within 579 fs. Once relaxed, atoms of the slab that have moved by over 1 Å: 3 Mo (the deepest began 2.1 Å beneath the host's top), of which 2 took a like atom's place. The furthest move is 2.64 Å. Bonds between its remaining atoms that are broken: 16 Mo–Mo. New ones: 10 Mo–Mo (2.66 to 3.21 Å).", "the_trajectory_in_r²SCAN": {"fs": 579, "steps": 140, "the_projectile's_greatest_depth_Å": -1.2, "its_closest_approaches_Å": {"Mo": 1.34}, "what_came_clear": [{"what": "Ar", "through": "the top", "clear_after_fs": 64, "kinetic_energy_far_away_eV": 11.59, "degrees_from_the_normal": 15, "turned_by_degrees": 165, "cost_of_the_rest_of_its_way_when_taken_out_eV": 0.03}], "greatest_kinetic_energy_of_one_of_the_slab's_atoms_eV": {"Mo": {"in_the_trajectory": 34.86, "from_a_head-on_collision_of_two_free_atoms": 41.51}}, "where_the_energy_is_at_the_end_eV": {"the_motion_of_all_that_left": 11.59, "the_motion_of_all_that_stayed": 6.54, "potential_energy": 10.97, "taken_up_by_friction": 21.32, "lost_by_the_total's_error": -0.42}, "some_steps": {"columns": ["fs", "the projectile's depth, Å", "its kinetic energy, eV", "its nearest atom, Å", "the slab's kinetic energy, eV", "the potential energy, eV"], "rows": [[0.8, -4.17, 50.03, "Mo 4.17", 0.0, -0.03], [5.0, -3.52, 50.03, "Mo 3.52", 0.0, -0.03], [9.2, -2.87, 49.92, "Mo 2.87", 0.0, 0.09], [13.4, -2.22, 48.78, "Mo 2.22", 0.0, 1.21], [17.8, -1.58, 35.55, "Mo 1.59", 0.38, 13.94], [21.9, -1.21, 1.93, "Mo 1.34", 12.22, 36.21], [28.3, -1.44, 9.27, "Mo 2.05", 35.03, 5.89], [38.2, -2.12, 11.29, "Mo 3.30", 25.54, 13.58], [46.9, -2.75, 11.58, "Mo 3.70", 24.97, 13.82], [55.6, -3.38, 11.63, "Mo 4.16", 25.07, 13.65], [64.3, -4.01, 11.62, "Mo 4.67", 20.27, 18.48], [107.4, null, null, null, 11.2, 27.27], [566.6, null, null, null, 7.24, 10.58]]}}, "the_hardest_collision": {"about": "The step with the greatest force on the projectile, before anything had left. Its potential energy counts from the slab at rest and the projectile far away, and is a single point in each method on r²SCAN's structures. ", "fs": 21.9, "depth_Å": -1.21, "nearest_atom": "Mo", "distance_Å": 1.34, "r²SCAN_force_eV_per_Å": 131.6, "the_projectile's_kinetic_energy_eV": 1.93, "potential_energy_eV": {"r²SCAN": 36.24, "r²SCAN+rVV10": 36.01, "PBEsol": 35.0, "RPBE": 36.74}, "the_methods'_spread": "1.74 eV, which is 3% of the impact's energy"}, "afterwards": {"about": "The slab was relaxed in r²SCAN to forces of 0.05 eV/Å, which can leave a few tenths of an eV of strain. The lasting energy is that of this slab, and of each atom or group that was taken out, relaxed and at rest, over the untouched slab's and the free projectile's. The other methods' are single points on r²SCAN's structures. One k-point couples the damage to its periodic images, so each method's value includes +0.52 eV, by which a shifted 2×2 mesh changes r²SCAN's on the same structures.", "lasting_energy_eV (negative is downhill)": {"r²SCAN": 2.97, "r²SCAN+rVV10": 3.07, "PBEsol": 3.04, "RPBE": 2.8}, "methods_on_its_sign": "they agree", "starting_places_with_no_like_atom_within_1_Å": "1 Mo", "the_furthest_moves_of_over_1_Å": ["Mo from -0.09 -0.03 0.00 to -1.46 -0.69 -2.16", "Mo from -1.52 -0.70 -2.12 to -2.96 -1.40 -0.05", "Mo from -2.94 -1.37 0.00 to -4.36 -2.01 1.80"]}, "starting_structure": {"about": "36 atoms at and beneath the first contact, relaxed in r²SCAN. All places are in Cartesian Å, with x and y from the aim, and z from the host's top. The line of flight crosses x = y = 0 at z = 0.00.", "cell": [[8.532, -10.725, 0.0], [13.745, 4.022, 0.0], [0.0, 0.0, 22.8]], "atoms": ["Mo -0.09 -0.03 0.00", "Mo 2.28 -1.37 0.00", "Mo 0.38 2.65 0.00", "Mo -0.57 -2.71 0.00", "Mo -2.46 1.31 0.00", "Mo 2.75 1.31 0.00", "Mo -2.94 -1.37 0.00", "Mo 1.80 -4.06 0.00", "Mo -1.99 3.99 0.00", "Mo 5.12 -0.03 0.00", "Mo 3.22 3.99 0.00", "Mo -3.41 -4.06 0.00", "Mo -5.31 -0.03 0.00", "Mo 4.65 -2.72 0.00", "Mo 0.85 5.33 0.00", "Mo 1.33 0.64 -2.12", "Mo -1.52 -0.70 -2.12", "Mo 0.85 -2.04 -2.12", "Mo -1.04 1.98 -2.12", "Mo 3.70 -0.70 -2.12", "Mo 1.80 3.32 -2.12", "Mo -1.99 -3.39 -2.12", "Mo -3.89 0.64 -2.12", "Mo 4.17 1.98 -2.12", "Mo 3.22 -3.39 -2.12", "Mo -0.57 4.66 -2.12", "Mo 0.38 -4.73 -2.12", "Mo -3.41 3.32 -2.12", "Mo -4.36 -2.04 -2.12", "Mo -0.09 -0.03 -4.37", "Mo 2.28 -1.37 -4.37", "Mo 0.38 2.65 -4.37", "Mo -0.57 -2.71 -4.37", "Mo -2.46 1.31 -4.37", "Mo 2.75 1.31 -4.37", "Mo -2.94 -1.37 -4.37"]}, "run_times": ["r²SCAN relaxation in VASP, 2 runs (130 atoms): 4,029 to 4,378 s each on 32 vCPUs (AMD EPYC).", "single points of a free atom or molecule in VASP, in several spin states (r²SCAN) (1 atoms): 32 s on 16 vCPUs (AMD EPYC).", "a leg of a r²SCAN trajectory in VASP, 4 runs (131 atoms): 9,514 to 12,326 s each on 32 vCPUs (AMD EPYC, Intel Xeon).", "single points in VASP (r²SCAN, r²SCAN+rVV10, PBEsol, RPBE), 3 runs (130 to 131 atoms): 2,374 to 2,795 s each on 32 vCPUs (AMD EPYC, Intel Xeon).", "single points of a free atom or molecule in VASP, in several spin states (r²SCAN, r²SCAN+rVV10, PBEsol, RPBE) (1 atoms): 54 s on 16 vCPUs (AMD EPYC).", "r²SCAN relaxation in VASP, after an impact (130 atoms): 3,547 s on 32 vCPUs (AMD EPYC).", "single point in VASP (r²SCAN), 2 runs (130 atoms): 3,309 to 3,817 s each on 32 vCPUs (AMD EPYC, Intel Xeon).", "r²SCAN single point in VASP, with Bader's charges by critic2 (130 atoms): 1,314 s on 32 vCPUs (AMD EPYC)."]}